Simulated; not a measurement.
{"fragment": "SiH3I", "formula": "SiH3I", "face": "NiSi(111)", "about": "Part of a network of reactions for the thermal atomic layer deposition of NiSi on itself. The slab was cut from the crystal at rev-vdW-DF2's lattice (a = 5.156, b = 3.364, c = 5.600 Å), and is 8.2 Å thick, with its lowest 57% of atoms held and Ni and Si outermost. In rev-vdW-DF2 it had the lowest surface energy, by only 1 to 3%, of 39 endings of 9 low-index faces that aren't polar, each in its smallest cell, at chemical potentials midway between those of the film's equilibria with its two neighbouring solids. In rev-vdW-DF2's tests of this slab with Cl, CO and an adatom, a finer k-mesh than the energies' moved an energy of adsorption by up to 0.01 eV (0.8%), a wider cell (where the site was the same) by 0.009 eV (0.7%), and more held layers by 0.03 eV (2.3%), where the percentages are of those energies' mean size.", "method": "Plane-wave PAW DFT. rev-vdW-DF2 made the structures and vibrations, from starts that learned potentials proposed, and r²SCAN+rVV10, optB88-vdW and RPBE are single points on those structures. optB88-vdW is close kin to rev-vdW-DF2, so their agreement shows little, and RPBE has no dispersion, so it binds large fragments too weakly. A star marks what is adsorbed. Each fragment is alone in its cell on a clean face, where a film that grows is crowded and rough. Energies are electronic, with no zero-point energy unless they say so. The slab is Ni42Si48, with its lowest 51 atoms held, in a cell of 1.16 nm² by 25 Å, with a dipole correction. Its k-mesh is 2×2 shifted for structures and 3×3 shifted for energies, which are extrapolated from a Gaussian smearing of 0.2 eV. Each energy had a search for lower electronic states. rev-vdW-DF2's also tested for a magnet, and the other methods have spin only where it found one. Free molecules and solids were relaxed in rev-vdW-DF2 too, in cells and meshes of their own, and each method has one cutoff for them and the slab. Atoms count as bonded within 1.22 times the sum of their covalent radii plus 0.1 Å, and hollows of different stacking aren't told apart. Wavenumbers are with the slab held still, so by the reduced mass the stretch of a bond to one of its atoms is too low, by up to about half where that atom is much the lighter.", "search": "The learned potential PET-MAD relaxed 40 starts, which were made by bringing the free molecule down onto the face, so a form that lies behind a barrier isn't among them. It then tried 16 changes to the lowest. Another learned potential relaxed 96 more starts. DFT relaxed 5 of the proposed structures.", "known_errors": ["Against 9 binding energies of H, O and small molecules on Ru, Rh and Ir, derived from measurements, the mean absolute error was 0.33 eV (29% of the mean size) in rev-vdW-DF2, 0.49 (43%) in r²SCAN+rVV10, 0.33 (29%) in optB88-vdW and 0.29 (25%) in RPBE. In rev-vdW-DF2, all of them were too strong. RPBE's error is mostly that of NH₃ and two alkanes, which it binds too weakly or not at all. In rev-vdW-DF2, 7 differences between them of over 0.2 eV (0.61 on average) were 25% off, and 100% had the right sign. So rev-vdW-DF2 missed our pass mark (0.2 eV and 25%, with differences under 50% off and 85% right in sign). Trends between faces are barely tested. No measured case had a halogen, a precursor or a large ligand, or was on Mo or a compound.", "A random 75 early fragments were searched again, about three times as hard and from another seed. In rev-vdW-DF2 that found a state over 0.1 eV lower (3% of a mean formation energy) in 6 of them, by at most 0.8 eV. The larger ones among them had had about 50 to 65 starts on PET-MAD, where later ones have 112."], "first_starts_that_became_something_else_on_PET-MAD": {"SiH2I* + H*": 3}, "adsorption_energy_eV": {"reaction": "SiH3I(g) → SiH3I*", "rev-vdW-DF2": -0.54, "r²SCAN+rVV10": -0.59, "optB88-vdW": -0.58, "RPBE": 0.12, "range": "0.71 eV, 155% of their mean size (0.05 eV without RPBE)", "signs": "differ, but only by RPBE's"}, "formation_energy_eV": {"reaction": "SiH4(g) + HI(g) → SiH3I* + H2(g)", "rev-vdW-DF2": -1.19, "r²SCAN+rVV10": -1.28, "optB88-vdW": -1.25, "RPBE": -0.49, "range": "0.79 eV, 75% of their mean size (0.09 eV without RPBE)", "signs": "agree"}, "desorption": {"about": "Whole, by detailed balance with an ideal gas, assuming that every collision sticks with no barrier, on 15 sites a nm². It may react sooner. The adsorbate's atoms vibrate harmonically on a rigid slab, with imaginary modes and those under 50 cm⁻¹ raised to that, which understates the entropy of what is loosely bound.", "°C": [200, 300, 400], "rev-vdW-DF2_zero_point_change_on_adsorbing_eV": 0.02, "free_energy_of_adsorption_at_10_Pa_eV": {"rev-vdW-DF2": [0.62, 0.84, 1.06], "r²SCAN+rVV10": [0.56, 0.79, 1.01], "optB88-vdW": [0.57, 0.8, 1.02]}, "log10_rate_constant_per_s": {"rev-vdW-DF2": [10.4, 11.2, 11.7], "r²SCAN+rVV10": [9.8, 10.7, 11.3], "optB88-vdW": [9.9, 10.8, 11.4], "range": [0.6, 0.5, 0.4]}, "unbound_at_this_structure_or_too_weakly_bound_for_a_rate_in": ["RPBE"]}, "in_rev-vdW-DF2": {"bonded": "I to 1 Si", "bonds_to_the_slab_Å": {"I5–Si(s)": [3.01]}, "own_bonds_Å": {"Si1–H2": 1.49, "Si1–H3": 1.49, "Si1–H4": 1.48, "Si1–I5": 2.5}, "bader_charge_e": 0.1, "bader_charges_e": {"Si1": 2.46, "H2": -0.63, "H3": -0.64, "H4": -0.63, "I5": -0.46}, "work_function_eV": {"clean": 4.92, "with_it": 4.26}, "largest_move_of_a_slab_atom_Å": 0.1, "wavenumbers_cm-1": "21 23 35 45 77 130 317 548 553 836 896 905 2166 2195 2207", "structure_Å": "Si1 0.00 0.00 3.37; H2 0.73 -1.13 2.73; H3 -0.02 -0.12 4.85; H4 0.49 1.33 2.92; I5 -2.39 -0.19 2.65; Si(s) -1.25 -0.63 -0.10"}, "run_times": ["a search for a fragment's poses with the learned potential PET-MAD (95 atoms): 175 s on 16 vCPUs (AMD EPYC).", "relaxations with a learned potential, and not DFT (95 atoms): 13 s on one shared H100.", "rev-vdW-DF2 relaxation of a slab, 6 runs (90 to 95 atoms): 40 to 225 s each on 16 vCPUs (AMD EPYC).", "rev-vdW-DF2 single point on a slab, with a search for lower electronic states, 3 runs (90 to 95 atoms): 27 to 315 s each on 16 vCPUs (AMD EPYC).", "r²SCAN+rVV10 single point on a slab, with a search for lower electronic states, 2 runs (90 to 95 atoms): 126 to 135 s each on 16 vCPUs (AMD EPYC).", "optB88-vdW single point on a slab, with a search for lower electronic states, 2 runs (90 to 95 atoms): 44 to 60 s each on 16 vCPUs (AMD EPYC).", "RPBE single point on a slab, with a search for lower electronic states, 2 runs (90 to 95 atoms): 29 to 32 s each on 16 vCPUs (AMD EPYC).", "rev-vdW-DF2 force constants of an adsorbate by finite differences in the DFT code (95 atoms): 372 s on 16 vCPUs (AMD EPYC)."]}